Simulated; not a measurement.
{"formula": "Ti4RuRh3", "space_group": "P4/mmm", "property": "Bader charges", "method": {"name": "r²SCAN, with Bader's analysis of the density", "program": "our DFT code", "known_error": "In our tests on over 100 crystals, our DFT code's and VASP's mean charges of an element differed by 0.01 e in the median, and by about 0.3 e at most, in perchlorates, where our DFT code's match a calculation with all the electrons."}, "notes": ["A Bader charge is not an oxidation state: in a salt it's usually smaller, and in an alloy it also counts how the atoms share the space.", "Our own script averages the atoms' charges, and gives any maximum of the density on a bond between two like atoms of a non-metal or metalloid to those atoms.", "Electrons between the atoms, as in an electride, count as an atom's unless the density has a maximum there."], "structure": {"cell": {"a": 3.118, "c": 12.058}, "sites": [["Ti", "2g", 0, 0, 0.124], ["Ti", "2g", 0, 0, 0.3751], ["Ru", "1c", 0.5, 0.5, 0], ["Rh", "1d", 0.5, 0.5, 0.5], ["Rh", "2h", 0.5, 0.5, 0.2511]], "relaxed_in": "r²SCAN", "starting_structure": "a calculated one from the Alexandria database"}, "values": {"mean_charges_e": {"Ti": 1.45, "Ru": -1.45, "Rh": -1.45}, "mean_basin_volumes_Å3": {"Ti": 9.4, "Ru": 20.0, "Rh": 19.8}}, "ground_state": {"method": "r²SCAN", "program": "our DFT code", "energy_above_hull_meV_per_atom": 31, "magnetic_order": "none"}, "run_times": {"this_property": ["Our DFT code, r²SCAN single point with Bader charges (8 atoms, 726 k-points): 22 s on 4 vCPUs (AMD EPYC)."]}}